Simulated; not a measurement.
{"formula": "Sr2ZnZrSe5", "space_group": "Cmc2_1", "property": "spontaneous polarisation and its reversal", "method": {"name": "r²SCAN+rVV10, by the Berry phase along a path from a relaxed non-polar structure, at 0 K", "program": "The DFT code, with our own scripts for that structure, the path, the branch and the barrier", "known_error": "In our tests on 22 ferroelectric phases, the polarisation at 0 K was typically 28% from the one measured at finite temperature and usually too high, by half or more in all five with barriers under 5 meV per atom. At worst it was 6.6 times the measured one in SrBi₂Ta₂O₉ and 3.5 times in Sn₂P₂S₆, or 1.9 and 2.3 times other published values, which we took up only after seeing those misses. No measurement tests the barrier or the field."}, "notes": ["The polarisation is the change from the reference, a non-polar structure halfway to the reversed crystal, on the one branch that the Berry phase follows over 6 points of a path from there to the crystal, which are interpolated and not relaxed. It is the charge that this route carries, and one that moves other atoms, or turns whole molecules, can give another size or the opposite sign.", "The reference was relaxed with its symmetry held, and is given with its own axes, origin and order of sites.", "The reference is the top of the path. Another route could be easier.", "The ideal field comes from the path's steepest slope of the energy against the polarisation, with the whole crystal turning over at once. Real crystals switch at far lower fields, by moving the walls between domains, if they don't break down first.", "The search went on to far references, which take a large shear, or a shift of over 1.2 Å for some atom or 0.56 Å as a root mean square.", "Of two far references that were found, DFT was given only the one that a learned potential, PET-OMat, chose after relaxing each itself. No value here is the potential's.", "References were sought only in the crystal's primitive cell. An antipolar order that needs a larger cell wasn't tried, and could lie far lower, even below the crystal."], "caution": "The crystal's structure or ground state is in some doubt; see the notes after the results.", "values": {"spontaneous_polarisation_μC_per_cm2": 24.7, "switching_barrier_upper_bound_meV_per_atom": 67.4, "polar_well_depth_upper_bound_meV_per_atom": 67.4, "ideal_switching_field_upper_bound_MV_per_cm": 39.0, "its_components_along_the_axes_μC_per_cm2": {"c": 24.7}, "quanta_between_branches_μC_per_cm2": {"c": 44.3}, "shifts_along_the_polarisation_Å": {"Sr1": 0.61, "Sr2": -0.02, "Zn": 1.0, "Zr": 0.06, "Se1": -0.36, "Se2": 0.09, "Se3": 0.07, "Se4": 0.24, "Se5": -0.04}, "reference_band_gap_eV": 0.19, "reference_energy_above_the_crystal_meV_per_atom": 67.4, "reference_structure": {"space_group": "Cmcm", "cell": {"a": 4.09, "b": 18.211, "c": 12.143}, "sites": [["Sr", "8f", 0, 0.3825, 0.0401], ["Zn", "4c", 0, 0.0046, 0.25], ["Zr", "4c", 0, 0.7193, 0.25], ["Se", "4a", 0, 0, 0], ["Se", "4c", 0, 0.5724, 0.25], ["Se", "4c", 0, 0.8682, 0.25], ["Se", "8f", 0, 0.213, 0.1043]]}}, "structure": {"cell": {"a": 4.036, "b": 17.909, "c": 12.687}, "sites": [["Sr", "4a", 0, 0.1101, 0], ["Sr", "4a", 0, 0.1247, 0.3696], ["Zn", "4a", 0, 0.4436, 0.2408], ["Zr", "4a", 0, 0.2083, 0.6664], ["Se", "4a", 0, 0.057, 0.6334], ["Se", "4a", 0, 0.2863, 0.0228], ["Se", "4a", 0, 0.304, 0.3132], ["Se", "4a", 0, 0.3549, 0.6802], ["Se", "4a", 0, 0.5006, 0.4084]], "relaxed_in": "r²SCAN+rVV10", "starting_structure": "a calculated one from the Alexandria database"}, "ground_state": {"method": "r²SCAN+rVV10", "program": "dft", "energy_above_hull_meV_per_atom": 18, "magnetic_order": "none"}, "notes_on_the_results": {"notes": ["The shifts of the crystal's sites run from the reference to the crystal, and are measured from the mean of the Se atoms. The largest shift in any direction is 1.37 Å, of Zn.", "The path has a gap at every point that was calculated.", "A far one, in space group C2/c, lies 261 meV per atom above the crystal. It gives no polarisation, since it has no gap, or one under 0.15 eV, in r²SCAN+rVV10 (whose gaps are usually too narrow).", "The remaining notes are on the crystal's structure and ground state.", "At its size, the gap in r²SCAN+rVV10 is typically 20 to 40% too narrow, by our tests, and can be under half the real one."]}, "run_times": {"this_property": ["r²SCAN+rVV10 relaxation, 4 runs (18 atoms): from 57 s (80 k-points, 6 steps) to 80 s (81 k-points, 11 steps) on 16 vCPUs, summing to 4.4 min.", "r²SCAN+rVV10 single point, 2 runs (18 atoms): 28 s (80 k-points) and 75 s (240 k-points) on 16 vCPUs (Intel Xeon).", "r²SCAN+rVV10 single point with band energies, 3 runs (18 atoms, 80 k-points): from 23 s (bands at 16 k-points) to 39 s (bands at 86 k-points) on 16 vCPUs (Intel Xeon), summing to 85 s.", "r²SCAN+rVV10 single point with Berry-phase polarisation, 6 runs (18 atoms, 72 k-points): 31 to 38 s each on 4 vCPUs (AMD EPYC), summing to 3.7 min.", "The learned potential PET-OMat, screening of polarisation-switching paths (18 atoms, 2 paths): 49 s on 4 vCPUs (AMD EPYC).", "Together these used 2.3 vCPU-hours."]}}